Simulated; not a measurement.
{"fragment": "HCOOH", "formula": "CH2O2", "covered_by": "O*, 12 in the cell, or 10.7 a nm²", "face": "Mo(110)", "about": "Part of a network of reactions for the thermal atomic layer deposition of Mo on itself. The slab was cut from the crystal at rev-vdW-DF2's lattice (a = 3.149 Å), and is 6.7 Å thick, with its lowest 50% of atoms held. In rev-vdW-DF2's tests of this slab with Cl, CO and an adatom, a finer k-mesh than the energies' moved an energy of adsorption by up to 0.03 eV (1.5%), a wider cell (where the site was the same) by 0.02 eV (0.8%), and more held layers by 0.02 eV (0.9%), where the percentages are of those energies' mean size. ", "method": "Plane-wave PAW DFT in our DFT code. rev-vdW-DF2 made the structures and vibrations, from starts that learned potentials proposed, and r²SCAN+rVV10, optB88-vdW and RPBE are single points on those structures. optB88-vdW is close kin to rev-vdW-DF2, so their agreement shows little. RPBE has no dispersion, so it binds large fragments too weakly, to the slab and to each other. A star marks what is adsorbed. Energies are electronic, with no zero-point energy unless they say so. PET-MAD ran with D3 dispersion. The slab is Mo64, with its lowest 32 atoms held, in a cell of 1.12 nm² by 22.5 Å, with a dipole correction. Its k-mesh is 2×2 shifted for structures and 3×3 for energies, which are extrapolated from a Gaussian smearing of 0.2 eV. Each energy had a search for lower electronic states. rev-vdW-DF2's also tested for a magnet, and the other methods have spin only where it found one. In a bond or a structure the slab's atoms are marked (s) and the layer's (l), and z is from the slab's highest atom under the layer alone. Atoms count as bonded within 1.22 times the sum of their covalent radii plus 0.1 Å, and hollows of different stacking aren't told apart. Wavenumbers are with the slab held still, so by the reduced mass the stretch of a bond to one of its atoms is too low, by up to about half where that atom is much the lighter. The layer is held still too, so the stretch of a heavy atom's bond to one of its light atoms can be several times too low. The layer's copies are spectators, and whatever the equation names is added to them. Every structure has that same count, which stay whole on the slab but are arranged anew, and its energy is taken against the layer alone, as its own search arranged it, which needn't be the lowest way. What is added can squeeze the spectators into the rest of a small cell, which can cost more than on a wide face at this coverage. Only a metal atom that is added, bare or in a complex, may bond to spectators, and not if one of its ligands is their like. Any other bond to one counts as another species, and so as another step. Whether such a layer would form, or last at a process's temperature, isn't tested here.", "the_layer_alone_in_rev-vdW-DF2": {"copies_by_their_bonds": {"O to 3 Mo": 11, "O to 4 Mo": 1}}, "known_errors": ["Against 9 binding energies of H, O and small molecules on Ru, Rh and Ir, derived from measurements, the mean absolute error was 0.33 eV (29% of the mean size) in rev-vdW-DF2, 0.49 (43%) in r²SCAN+rVV10, 0.33 (29%) in optB88-vdW and 0.29 (25%) in RPBE. In rev-vdW-DF2, all of them were too strong. RPBE's error is mostly that of NH₃ and two alkanes, which it binds too weakly or not at all. In rev-vdW-DF2, 7 differences between them of over 0.2 eV (0.61 on average) were 25% off, and 100% had the right sign. So rev-vdW-DF2 missed our pass mark (0.2 eV and 25%, with differences under 50% off and 85% right in sign). Trends between faces are barely tested. No measured case had a halogen, a precursor or a large ligand, or was on Mo or a compound.", "That check is of clean faces. Among spectators only two values were checked, water's binding among O on Ru and CO's barrier to burning among O on Rh (with 0.44 of a layer, against the measured 0.5), and the mean absolute error was 0.18 eV (20% of the mean size) in rev-vdW-DF2, 0.33 (37%) in r²SCAN+rVV10, 0.18 (21%) in optB88-vdW and 0.27 (30%) in RPBE. These are too few for a pass.", "A lower arrangement may exist. A fragment that is no step's reactant has seldom had such a start.", "Of 161 random states and tops on covered faces, a search twice as long from another seed found one lower by over 0.1 eV for 29 (18%), by 1.12 eV at most, and only a higher one for 25. It found one for 1 of the 2 that had none.", "In 14 random cases with no spin in the narrower cells, VASP's r²SCAN+rVV10 gave the saddles' heights over their two ends within 0.008 eV of this program's on average (1.0% of their mean size), and 0.04 eV at worst."], "search": "The learned potential PET-MAD relaxed 72 starts, and then 48 changes to the lowest. Some were set aside, as it broke up (1 start); it bonded to a spectator (1 start). Another learned potential relaxed the lowest again. DFT relaxed 5 of the proposed structures.", "reaction": "HCOOH(g) → HCOOH*", "its_energy_eV": {"covered": {"rev-vdW-DF2": -1.12, "r²SCAN+rVV10": -1.35, "optB88-vdW": -1.17, "RPBE": -0.15, "range": "1.20 eV, 127% of their mean size (0.23 eV without RPBE)", "signs": "agree"}, "clean": {"rev-vdW-DF2": -1.69, "r²SCAN+rVV10": -1.93, "optB88-vdW": -1.72, "RPBE": -0.67}}, "rise_from_the_clean_face_eV": {"rev-vdW-DF2": 0.57, "r²SCAN+rVV10": 0.58, "optB88-vdW": 0.55, "RPBE": 0.52, "range": "0.06 eV, 11% of their mean size (0.03 eV without RPBE)", "signs": "agree"}, "in_rev-vdW-DF2": {"bonded": "O to 2 Mo", "bonded_on_the_clean_face": "O to 2 Mo; C to 1 Mo; O to 1 Mo", "bonds_to_the_slab_Å": {"O1–Mo(s)": [2.2, 2.26]}, "own_bonds_Å": {"O1–C2": 1.27, "C2–H3": 1.1, "C2–O4": 1.28, "O4–H5": 1.06}, "bader_charge_e": 0.05, "bader_charges_e": {"O1": -1.19, "C2": 1.56, "H3": 0.14, "O4": -1.1, "H5": 0.63}, "work_function_eV": {"the_layer_alone": 6.05, "with_it": 5.24}, "wavenumbers_cm-1": "58 142 189 211 262 306 725 955 1081 1254 1316 1412 1548 2233 3053", "to_the_nearest_spectators_Å": ["H5–O(l) 1.50", "O1–O(l) 2.58", "O1–O(l) 2.90"], "structure_Å": "O1 0.00 0.00 1.62; C2 0.11 -0.21 2.86; H3 -0.21 0.55 3.58; O4 0.62 -1.29 3.33; H5 0.89 -1.92 2.52; Mo(s) -0.09 -1.44 -0.12; Mo(s) -1.05 1.07 0.01; O(l) 1.18 -2.44 1.14; O(l) -2.53 0.15 1.11; O(l) -0.73 2.77 1.13"}, "run_times": ["a search for a fragment's layers with the learned potential PET-MAD (89 atoms): 1,288 s on 16 vCPUs (AMD EPYC).", "anneals by molecular dynamics, and relaxations with a learned potential, and not DFT (76 atoms): 125 s on one shared H100.", "relaxations with a learned potential, and not DFT, 2 runs (76 to 81 atoms): 2 s each on one shared H100.", "rev-vdW-DF2 relaxation of a slab in our DFT code, 10 runs (76 to 81 atoms): 40 to 411 s each on 16 vCPUs (AMD EPYC, Intel Xeon).", "rev-vdW-DF2 single point on a slab in our DFT code, with a search for lower electronic states, 5 runs (76 to 81 atoms): 17 to 1,065 s each on 16 vCPUs (AMD EPYC, Intel Xeon).", "a search for a fragment's poses with the learned potential PET-MAD (69 atoms): 295 s on 16 vCPUs (AMD EPYC).", "a search for a fragment's poses among spectators with the learned potential PET-MAD (81 atoms): 459 s on 16 vCPUs (Intel Xeon).", "r²SCAN+rVV10 single point on a slab in our DFT code, with a search for lower electronic states, 3 runs (76 to 81 atoms): 117 to 640 s each on 16 vCPUs (AMD EPYC, Intel Xeon).", "optB88-vdW single point on a slab in our DFT code, with a search for lower electronic states, 3 runs (76 to 81 atoms): 35 to 61 s each on 16 vCPUs (AMD EPYC).", "RPBE single point on a slab in our DFT code, with a search for lower electronic states, 3 runs (76 to 81 atoms): 31 to 103 s each on 16 vCPUs (AMD EPYC, Intel Xeon).", "rev-vdW-DF2 force constants of an adsorbate by finite differences in our DFT code (81 atoms): 1,064 s on 16 vCPUs (Intel Xeon)."]}